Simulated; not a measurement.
{"formula": "TlGaS2", "space_group": "C2/c", "property": "orbital make-up of the electronic states", "method": {"name": "r²SCAN+rVV10, with Löwdin's projections of the states", "program": "our DFT code", "known_error": "In our tests on 61 crystals, our DFT code and VASP agreed within 0.05 eV on a centre and 1 point on a share nine times in ten, but another choice of orbitals often changes a share by 10 to 60% of itself, and typically moves a centre by 0.1 eV, or by 0.3 for an early metal's d and 0.7 for a metal's p."}, "notes": ["Our DFT code projects the states on free atoms' orbitals, made orthogonal by Löwdin's method, and our own script averages over energy, so counts and shares are approximate.", "A shell's centre is the mean energy of the middle 80% of its filled states, over all its element's atoms, and its marks are the means around their 10% and 90% points. Its count includes its share of the bonds, so a formally empty shell has one too.", "Energies are from the valence-band top, and states are counted down to −17 eV. A shell may have gaps between its marks, so its centre is a mean and needn't be a level. Weight in a distant band can pull a mark far out, and the centre too.", "The shares of the highest filled and the lowest empty state are means over any states that are degenerate with them. Those within 0.3 eV can differ, since a flatter band nearby can outweigh that state.", "The rest of the states lies in shells that aren't named, such as most elements' outer s, or in no orbital, as between the atoms.", "These states are calculated without spin–orbit coupling, which would split Tl 6p.", "The remaining notes are on the crystal's structure and ground state.", "The gap in r²SCAN+rVV10 is typically 20 to 30% too narrow, by our tests.", "With spin–orbit coupling a gap in r²SCAN+rVV10 is usually too narrow, so it needn't be nearer the real one than the gap without."], "caution": "The crystal's structure or ground state is in some doubt; see the notes after the results.", "structure": {"cell": {"a": 10.28, "b": 10.277, "c": 15.132, "beta": 99.93}, "sites": [["Tl", "8f", 0.0369, 0.1885, 0.3901], ["Tl", "8f", 0.2157, 0.439, 0.1146], ["Ga", "8f", 0.102, 0.1883, 0.6631], ["Ga", "8f", 0.1456, 0.4357, 0.838], ["S", "4e", 0, 0.4313, 0.25], ["S", "4e", 0, 0.9453, 0.25], ["S", "8f", 0.0443, 0.3123, 0.9306], ["S", "8f", 0.2057, 0.0633, 0.5722], ["S", "8f", 0.2427, 0.1885, 0.2487]], "relaxed_in": "r²SCAN+rVV10", "starting_structure": "a calculated one from the Materials Project"}, "values": {"filled_shells": {"Tl 6s": {"electrons_per_atom": 1.9, "centre_eV": -4.25, "lower_mark_eV": -6.1, "upper_mark_eV": -1.1}, "Tl 6p": {"electrons_per_atom": 0.8, "centre_eV": null, "lower_mark_eV": null, "upper_mark_eV": -1.3}, "Ga 4s": {"electrons_per_atom": 0.9, "centre_eV": -7.77, "lower_mark_eV": -13.6, "upper_mark_eV": -4.3}, "Ga 4p": {"electrons_per_atom": 1.7, "centre_eV": null, "lower_mark_eV": null, "upper_mark_eV": -2.1}, "S 3p": {"electrons_per_atom": 4.6, "centre_eV": -2.5, "lower_mark_eV": -5.8, "upper_mark_eV": -0.9}}, "shares_within_0.3_eV_of_the_valence_band_top_percent": {"S 3p": 73, "Tl 6s": 21, "Tl 6p": 2, "Ga 4p": 1, "the rest": 3}, "shares_within_0.3_eV_of_the_conduction_band_bottom_percent": {"Tl 6p": 59, "Ga 4p": 13, "S 3p": 7, "Ga 4s": 6, "Tl 6s": 1, "the rest": 15}, "shares_of_the_highest_filled_state_percent": {"S 3p": 75, "Tl 6s": 21, "Tl 6p": 1, "the rest": 2}, "shares_of_the_lowest_empty_state_percent": {"Tl 6p": 59, "Ga 4p": 14, "Ga 4s": 7, "S 3p": 4, "Tl 6s": 1, "the rest": 15}}, "ground_state": {"method": "r²SCAN+rVV10", "program": "our DFT code", "energy_above_hull_meV_per_atom": 0, "magnetic_order": "none"}, "notes_on_the_results": {"notes": ["Part of Tl 6p lies far down, among the s bands, which pull its lower mark down to −12.9 eV, and can pull its centre too, which comes out at −4.36 eV, so neither is given as a value.", "Part of Ga 4p lies far down, among the s bands, which pull its lower mark down to −12.8 eV, and can pull its centre too, which comes out at −6.30 eV, so neither is given as a value.", "The remaining notes are on the crystal's structure and ground state.", "Learned potentials relaxed some other structures of this formula and put them higher, and DFT didn't calculate them, so one may still be lower.", "The ground state's band edges weren't searched for again with spin–orbit coupling, so its gap with that may be too wide."]}, "run_times": {"this_property": ["Our DFT code, r²SCAN+rVV10 single point with density of states (32 atoms, 48 k-points, 256-point k-mesh for the density of states): 1.9 min on 16 vCPUs (AMD EPYC)."]}}